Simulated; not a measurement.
{"formula": "Sc4Rh5Al", "space_group": "P4/mmm", "property": "plasma frequency and Fermi velocity", "method": {"name": "r²SCAN", "program": "The DFT code and BoltzTraP2 26.3.1", "known_error": "In our tests on 28 metals, its plasma frequencies missed the measured ones by 13% in the median and were mostly too high, most of all in the magnets Fe and FeSn, at 1.7 and 2.6 times the measured."}, "caution": "Some of these results are doubtful; see the notes after them.", "values": {"plasma_frequency_eV": null, "rms_fermi_velocity_1e5_m_per_s": null, "resistivity_times_mean_free_path_1e-16_ohm_m2": null}, "structure": {"cell": {"a": 3.17, "c": 15.779}, "sites": [["Sc", "2g", 0, 0, 0.1027], ["Sc", "2g", 0, 0, 0.3076], ["Rh", "1c", 0.5, 0.5, 0], ["Rh", "2h", 0.5, 0.5, 0.2046], ["Rh", "2h", 0.5, 0.5, 0.4099], ["Al", "1b", 0, 0, 0.5]], "relaxed_in": "r²SCAN", "starting_structure": "a calculated one from the Alexandria database"}, "ground_state": {"method": "r²SCAN", "program": "dft", "energy_above_hull_meV_per_atom": 33, "magnetic_order": "none"}, "notes_on_the_results": {"notes": ["The sums over the Fermi surface are at 300 K, without spin–orbit coupling. The plasma frequency is Drude's, unscreened. All electrons are taken to have one mean free path λ, which isn't calculated. Correlations that make electrons heavier are left out. The figures below failed a check, so they are only a guide, and aren't given as values.", "The plasma frequency is 2.56 eV in the ab plane and 2.44 along c, with a root mean square of 2.52. The root-mean-square velocity is 4.15 × 10⁵ m/s. On their own k-mesh, these sums have 0.22 states per eV and atom at the Fermi level.", "The resistivity times λ is 34.3 × 10⁻¹⁶ Ω m² in the ab plane and 40.2 along c, with a harmonic mean of 36.1.", "These figures fail our check of the slopes at some points, where the interpolated ones are about 6% too shallow."]}, "run_times": {"this_property": ["r²SCAN single point with band energies (10 atoms, 288 k-points, bands at 63 k-points): 18 s on 4 vCPUs (AMD EPYC).", "r²SCAN single point with band energies, 29 runs (10 atoms, 288 k-points): from 6 s (bands at 144 k-points) to 30 s (bands at 1,040 k-points) on 16 vCPUs (AMD EPYC), summing to 10 min.", "BoltzTraP2, band interpolation and Boltzmann transport, 5 runs (10 atoms, 9 bands): from 7 s (144 irreducible k-points) to 40 s (2,079 irreducible k-points) on 4 vCPUs (AMD EPYC), summing to 74 s.", "BoltzTraP2, band interpolation and Boltzmann transport, 2 runs (10 atoms, 9 bands): 2.9 min (5,676 irreducible k-points) and 22 min (15,015 irreducible k-points) on 32 vCPUs (AMD EPYC).", "Together these used 16 vCPU-hours."]}}